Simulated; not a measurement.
{"formula": "GdIrCu", "space_group": "Imma", "property": "Bader charges", "method": {"name": "r²SCAN, with Bader's analysis of the density", "program": "our DFT code", "known_error": "In our tests on over 100 crystals, our DFT code's and VASP's mean charges of an element differed by 0.01 e in the median, and by about 0.3 e at most, in perchlorates, where our DFT code's match a calculation with all the electrons."}, "notes": ["A Bader charge is not an oxidation state: in a salt it's usually smaller, and in an alloy it also counts how the atoms share the space.", "Our own script averages the atoms' charges, and gives any maximum of the density on a bond between two like atoms of a non-metal or metalloid to those atoms.", "Electrons between the atoms, as in an electride, count as an atom's unless the density has a maximum there.", "The values leave out spin–orbit coupling.", "The remaining notes are on the crystal's structure and ground state.", "r²SCAN can choose the wrong magnetic order in a metal."], "caution": "The crystal's structure or ground state is in some doubt; see the notes after the results.", "values": {"mean_charges_e": {"Gd": 1.45, "Ir": -1.26, "Cu": -0.19}, "mean_basin_volumes_Å3": {"Gd": 16.2, "Ir": 21.7, "Cu": 13.6}}, "structure": {"cell": {"a": 4.963, "b": 5.546, "c": 7.491}, "sites": [["Gd", "4e", 0, 0.25, 0.6243], ["Ir", "4a", 0, 0, 0], ["Cu", "4c", 0.25, 0.25, 0.25]], "relaxed_in": "r²SCAN", "starting_structure": "a calculated one, made by putting other elements into a structure from the Materials Project or the Crystallography Open Database and relaxing it with the learned potential PET-OMat"}, "ground_state": {"method": "r²SCAN", "program": "our DFT code", "energy_above_hull_meV_per_atom": 0, "magnetic_order": "ferromagnetic", "kind_of_order_is_decided_in_this_method": false}, "notes_on_the_results": {"notes": ["The remaining notes are on the crystal's structure and ground state.", "The magnetic order is undecided, since the lowest states are too close to rank with confidence."]}, "run_times": {"this_property": ["Our DFT code, r²SCAN single point with Bader charges (6 atoms, 1,008 k-points, spin-polarised): 78 s on 16 vCPUs (Intel Xeon)."]}}